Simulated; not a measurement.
{"formula": "C13H15NO2", "space_group": "P-1", "property": "electric field gradients and quadrupole couplings", "method": {"name": "r²SCAN+rVV10", "program": "dft", "known_error": "In our tests on 74 crystals, 83 quadrupole couplings of various elements lay typically 10% from the measured ones, and within 25% four times in five, though small ones can be far off."}, "notes": ["The gradients are for atoms at rest. Vzz is the tensor's principal value of largest size. A coupling is the size of eQVzz/h, for the isotope's tabulated quadrupole moment Q (Stone, IAEA, INDC(NDS)-0833, 2021). A site's number counts its element's sites in the structure's order.", "Our tests had no ²H, and no ¹⁴N in a molecule. Where water or a CH₃, NH₃ or NH₄ group turns, a measured coupling is an average, and can be far smaller.", "The remaining notes are on the crystal's structure and ground state.", "In a crystal of molecules, the gap in r²SCAN+rVV10 was typically 35 to 45% narrower than by G₀W₀ in our tests."], "caution": "Some of these results are doubtful; see the notes after them.", "structure": {"cell": {"a": 6.451, "b": 8.774, "c": 9.838, "alpha": 72.44, "beta": 86.11, "gamma": 82.56}, "sites": [["C", "2i", -0.0033, 0.1431, 0.1639], ["C", "2i", 0.083, 0.7219, 0.1511], ["C", "2i", 0.053, 0.038, 0.2955], ["C", "2i", 0.0887, 0.4484, 0.328], ["C", "2i", 0.082, 0.3024, 0.9141], ["C", "2i", 0.1445, 0.5389, 0.6957], ["C", "2i", 0.1662, 0.6132, 0.2891], ["C", "2i", 0.1465, 0.1904, 0.0542], ["C", "2i", 0.1974, 0.44, 0.8448], ["C", "2i", 0.262, 0.9759, 0.3206], ["C", "2i", 0.3543, 0.1261, 0.0813], ["C", "2i", 0.4136, 0.0191, 0.2124], ["C", "2i", 0.4883, 0.1987, 0.5199], ["H", "2i", 0.0628, 0.995, 0.6189], ["H", "2i", 0.122, 0.6713, 0.3731], ["H", "2i", 0.1207, 0.3809, 0.4391], ["H", "2i", 0.1654, 0.8066, 0.8535], ["H", "2i", 0.1588, 0.8297, 0.1014], ["H", "2i", 0.1727, 0.3787, 0.2619], ["H", "2i", 0.1941, 0.6579, 0.674], ["H", "2i", 0.2344, 0.4823, 0.6211], ["H", "2i", 0.3376, 0.6012, 0.2824], ["H", "2i", 0.3798, 0.1086, 0.5341], ["H", "2i", 0.4235, 0.0287, 0.7718], ["H", "2i", 0.4397, 0.272, 0.5915], ["H", "2i", 0.4735, 0.159, -0.0019], ["H", "2i", 0.4563, 0.3992, 0.0849], ["H", "2i", 0.4886, 0.2741, 0.4096], ["O", "2i", 0.3028, 0.875, 0.4536], ["O", "2i", 0.4449, 0.5998, 0.842], ["N", "2i", 0.3406, 0.4689, 0.9159]], "relaxed_in": "r²SCAN+rVV10", "starting_structure": "a measured one from the Crystallography Open Database"}, "values": {"sites": {"C1": {"Vzz_1e21_V_per_m2": 3.05, "asymmetry": 0.07}, "C2": {"Vzz_1e21_V_per_m2": 3.04, "asymmetry": 0.29}, "C3": {"Vzz_1e21_V_per_m2": 2.13, "asymmetry": 0.33}, "C4": {"Vzz_1e21_V_per_m2": -0.68, "asymmetry": 0.68}, "C5": {"Vzz_1e21_V_per_m2": 1.89, "asymmetry": 0.95}, "C6": {"Vzz_1e21_V_per_m2": -1.02, "asymmetry": 0.5}, "C7": {"Vzz_1e21_V_per_m2": 0.38, "asymmetry": 0.6}, "C8": {"Vzz_1e21_V_per_m2": 2.11, "asymmetry": 0.5}, "C9": {"Vzz_1e21_V_per_m2": 2.61, "asymmetry": 0.31}, "C10": {"Vzz_1e21_V_per_m2": -3.58, "asymmetry": 0.19}, "C11": {"Vzz_1e21_V_per_m2": 2.92, "asymmetry": 0.05}, "C12": {"Vzz_1e21_V_per_m2": 1.9, "asymmetry": 0.25}, "C13": {"Vzz_1e21_V_per_m2": 4.46, "asymmetry": 0.18}, "H1": {"Vzz_1e21_V_per_m2": 2.88, "asymmetry": 0.07, "isotope": "2H", "quadrupole_coupling_size_MHz": 0.199, "highest_NQR_line_MHz": 0.153}, "H2": {"Vzz_1e21_V_per_m2": 2.67, "asymmetry": 0.03, "isotope": "2H", "quadrupole_coupling_size_MHz": 0.185, "highest_NQR_line_MHz": 0.14}, "H3": {"Vzz_1e21_V_per_m2": 2.79, "asymmetry": 0.02, "isotope": "2H", "quadrupole_coupling_size_MHz": 0.193, "highest_NQR_line_MHz": 0.146}, "H4": {"Vzz_1e21_V_per_m2": 2.78, "asymmetry": 0.06, "isotope": "2H", "quadrupole_coupling_size_MHz": 0.192, "highest_NQR_line_MHz": 0.147}, "H5": {"Vzz_1e21_V_per_m2": 2.83, "asymmetry": 0.06, "isotope": "2H", "quadrupole_coupling_size_MHz": 0.195, "highest_NQR_line_MHz": 0.149}, "H6": {"Vzz_1e21_V_per_m2": 2.72, "asymmetry": 0.01, "isotope": "2H", "quadrupole_coupling_size_MHz": 0.188, "highest_NQR_line_MHz": 0.141}, "H7": {"Vzz_1e21_V_per_m2": 2.78, "asymmetry": 0.01, "isotope": "2H", "quadrupole_coupling_size_MHz": 0.192, "highest_NQR_line_MHz": 0.145}, "H8": {"Vzz_1e21_V_per_m2": 2.73, "asymmetry": 0.03, "isotope": "2H", "quadrupole_coupling_size_MHz": 0.188, "highest_NQR_line_MHz": 0.143}, "H9": {"Vzz_1e21_V_per_m2": 2.73, "asymmetry": 0.03, "isotope": "2H", "quadrupole_coupling_size_MHz": 0.189, "highest_NQR_line_MHz": 0.143}, "H10": {"Vzz_1e21_V_per_m2": 2.67, "asymmetry": 0.08, "isotope": "2H", "quadrupole_coupling_size_MHz": 0.185, "highest_NQR_line_MHz": 0.142}, "H11": {"Vzz_1e21_V_per_m2": 2.9, "asymmetry": 0.09, "isotope": "2H", "quadrupole_coupling_size_MHz": 0.2, "highest_NQR_line_MHz": 0.155}, "H12": {"Vzz_1e21_V_per_m2": 2.7, "asymmetry": 0.09, "isotope": "2H", "quadrupole_coupling_size_MHz": 0.186, "highest_NQR_line_MHz": 0.144}, "H13": {"Vzz_1e21_V_per_m2": 2.88, "asymmetry": 0.06, "isotope": "2H", "quadrupole_coupling_size_MHz": 0.199, "highest_NQR_line_MHz": 0.152}, "H14": {"Vzz_1e21_V_per_m2": 2.76, "asymmetry": 0.24, "isotope": "2H", "quadrupole_coupling_size_MHz": 0.191, "highest_NQR_line_MHz": 0.154}, "H15": {"Vzz_1e21_V_per_m2": 2.68, "asymmetry": 0.1, "isotope": "2H", "quadrupole_coupling_size_MHz": 0.185, "highest_NQR_line_MHz": 0.143}, "O1": {"Vzz_1e21_V_per_m2": 17.3, "asymmetry": 0.72, "isotope": "17O", "quadrupole_coupling_size_MHz": 10.7, "highest_NQR_line_MHz": 2.96}, "O2": {"Vzz_1e21_V_per_m2": 20.0, "asymmetry": 0.62, "isotope": "17O", "quadrupole_coupling_size_MHz": 12.4, "highest_NQR_line_MHz": 3.48}, "N": {"Vzz_1e21_V_per_m2": -9.96, "asymmetry": 0.86, "Vzz_axis": "at 35° to its shortest bond (to C)", "isotope": "14N", "quadrupole_coupling_size_MHz": 4.92, "highest_NQR_line_MHz": 4.76}}}, "ground_state": {"method": "r²SCAN+rVV10", "program": "dft", "energy_above_hull_meV_per_atom": 225, "magnetic_order": "none"}, "notes_on_the_results": {"notes": ["By Löwdin's projections, N's p orbital along the axis of Vzz holds 1.50 electrons, and the two across it 1.08 each on average. These counts move charge from anions to cations, so they compare only between sites with like neighbours, and to about 0.03 electron. In our tests such counts followed large changes of a gradient, but not always those of about 10%.", "Where the asymmetry is near 1, Vzz's sign and axis say little.", "The remaining notes are on the crystal's structure and ground state.", "Its volume ends 8% smaller than in the measured structure from which it began. The calculation leaves out thermal and zero-point expansion."]}, "run_times": {"this_property": ["r²SCAN+rVV10 single point with electric field gradients (62 atoms, 80 k-points): 19 s on 16 vCPUs (AMD EPYC).", "r²SCAN+rVV10 single point (62 atoms, 80 k-points): 25 s on 16 vCPUs (AMD EPYC).", "Together these used 12 vCPU-minutes."]}}